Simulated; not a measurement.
{"formula": "NbVInC", "space_group": "P-3m1", "property": "magnetic ground state among collinear orders", "method": {"name": "r²SCAN", "program": "dft", "known_error": "On metals of V to Ni other than oxides and halides in our tests, it told rightly whether a magnet has a net moment or is an antiferromagnet in 82 of 96, made strong magnets' net moments 14% too large on average, and gave moments to 13 of 22 that have no magnetic order. Its competing phases and elements may have used any of our builds. Put on one zero, their energies agreed within 0.13 meV per atom in nine of ten, but about one magnetic run in fifty ended in another state."}, "notes": ["The moments are spins alone, and a site's is that within a sphere whose radius is about 0.4 of its atom's shortest bond.", "Plain r²SCAN's moments in the antiferromagnetic metals that we tested were about right where the measured ones are large, but 1 to 2 μB too high where those are about 2 μB or less. Plain r²SCAN also gives moments, small or large, to many metals that have no magnetic order."], "caution": "Some of these results are doubtful; see the notes after them.", "structure": {"cell": {"a": 3.121, "c": 13.888}, "sites": [["Nb", "2d", "1/3", "2/3", 0.0879], ["V", "2d", "1/3", "2/3", 0.4299], ["In", "2d", "1/3", "2/3", 0.736], ["C", "1a", 0, 0, 0], ["C", "1b", 0, 0, 0.5]], "relaxed_in": "r²SCAN", "starting_structure": "a calculated one, made by putting other elements into a structure from the Materials Project or the Crystallography Open Database and relaxing it with the learned potential PET-OMat"}, "values": {"magnetic_order": "antiferromagnetic", "kind_of_order_is_decided_in_this_method": false, "net_moment_μB_per_formula_unit": 0.0, "site_moments_μB": {"V": [0.32, -0.32]}, "list_of_orders": [{"order": "parallel spins (0.2 μB on V)", "energy_meV_per_magnetic_atom": 0}, {"order": "the ground state's order (spins opposed in all of the V–V pairs at 2.66 Å and none at 12.09 Å)", "energy_meV_per_magnetic_atom": 0.3}, {"order": "spins opposed in none of the V–V pairs at 2.66 Å and all at 12.09 Å (0.2 μB on V)", "energy_meV_per_magnetic_atom": 0.6}, {"order": "spins opposed in all of the V–V pairs at 2.66 Å and all at 12.09 Å", "energy_meV_per_magnetic_atom": 1.2}]}, "ground_state": {"method": "r²SCAN", "program": "dft", "energy_above_hull_meV_per_atom": 17}, "notes_on_the_results": {"notes": ["By their coarse meshes of k-points, the list's energies can be several meV off.", "The magnetic order is undecided, since the lowest states are too close to rank with confidence. The values are for one of them. Spins are opposed in all of the V–V pairs at 2.65 Å and in none at 3.12 Å. The spins form (001) layers 1.9 to 11.9 Å apart, two up and two down. DFT often gives a metal weak moments that the real one lacks, so this one's may not be real.", "This is the lowest state found from nine collinear starts. The list's distances and energies, per V, are from rougher runs with fewer k-points, on the structure relaxed from parallel spins. With the two compared states relaxed and with the full k-points, this state lies 2.3 meV per V below the state without moments. The list leaves out the state without moments, which lies at +2.4."]}}